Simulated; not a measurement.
{"formula": "Sr2PdO4", "space_group": "Pbam", "property": "effective masses", "method": {"name": "r²SCAN without spin–orbit coupling or phonons, as the bare bands' conductivity masses, averaged over each edge's carriers at 300 K", "program": "The DFT code and BoltzTraP2 26.3.1"}, "notes": ["A carrier's mass is the harmonic mean over directions.", "The distance to the next band is the least at one k-point, among the states within 0.1 eV of the edge.", "Coordinates of k are in the reciprocal axes of the conventional cell."], "caution": "Some of these results are doubtful; see the notes after them.", "structure": {"cell": {"a": 6.094, "b": 9.835, "c": 3.312}, "sites": [["Sr", "4g", 0.0792, 0.3188, 0], ["Pd", "2b", 0, 0, 0.5], ["O", "4g", 0.1968, 0.0504, 0], ["O", "4h", 0.1292, 0.8112, 0.5]], "relaxed_in": "r²SCAN", "starting_structure": "a calculated one from the Open Quantum Materials Database"}, "values": {"electron_mass_mₑ": 2.6, "electron_masses_by_direction_mₑ": {"along c": 1.4, "along a": 3.3, "along b": 9.3}, "electron_density_of_states_mass_mₑ": 6.5, "effective_density_of_conduction_states_at_300_K_per_cm3": 4.2e+20, "conduction_bottom_at": "near k = (0.5, 0, 0.33)", "distance_to_the_next_conduction_band_eV": 0.0, "hole_mass_mₑ": 2.1, "hole_masses_by_direction_mₑ": {"along b": 1.5, "along c": 2.3, "along a": 3.0}, "hole_density_of_states_mass_mₑ": 2.2, "effective_density_of_valence_states_at_300_K_per_cm3": 8.1e+19, "valence_top_at": "Γ", "distance_to_the_next_valence_band_eV": 0.14}, "ground_state": {"method": "r²SCAN", "program": "dft", "energy_above_hull_meV_per_atom": 80, "magnetic_order": "none"}, "notes_on_the_results": {"notes": ["The gap of these bands, 0.85 eV, is well under HSE06's with spin–orbit coupling, 2.16, so their edges may be other states than the real ones, or have other shapes.", "The remaining notes are on the crystal's structure and ground state.", "In our tests on compounds of Rh, Ir, Pd, Pt or Au with oxygen or a halogen, so narrow a gap in r²SCAN was typically 45 to 65% narrower than HSE06's, which may itself be too wide."], "on_the_method": {"known_error": "These bands' gap is far from HSE06's, which our tests don't cover, and a light band's mass can then be off by a factor of two or more."}}, "run_times": {"this_property": ["r²SCAN single point with band energies, 3 runs (14 atoms, 112 k-points): from 14 s (bands at 4 k-points) to 22 s (bands at 60 k-points) on 4 vCPUs (AMD EPYC), summing to 51 s.", "r²SCAN single point with band energies, 4 runs (14 atoms, 112 k-points): from 12 s (bands at 283 k-points) to 19 s (bands at 320 k-points) on 16 vCPUs (AMD EPYC), summing to 58 s.", "BoltzTraP2, band interpolation and Boltzmann transport (14 atoms, 6 bands, 564 irreducible k-points): 26 s on 4 vCPUs (AMD EPYC).", "Together these used 21 vCPU-minutes."]}}